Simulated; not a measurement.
{"film": "amorphous In–Ga–Zn oxide (In:Ga:Zn = 3:2:1)", "defect": "one added H", "series": "Added H atoms in amorphous In–Ga–Zn oxide (In:Ga:Zn = 3:2:1), from site to site", "method": "Plane-wave PAW DFT in our DFT code, at the one k-point (¼, ¼, ¼) and at the film's own fixed lattice. r²SCAN found the structures, with the middle of a smooth cutoff at 330 eV in the searches and then at 540 eV. HSE06, DD-PBE0 and HISS are single points at those structures, at 510 eV. DD-PBE0 has 1/ε∞ = 0.267 of exact exchange, by the film's calculated ε∞, and HISS is a double range-separated hybrid. An even number of electrons was relaxed without spin, and then tested for a lower magnetic state in r²SCAN, but in the hybrids only at saddles with a narrow gap. \"HSE06, relaxed\" is no single point, but has each structure converged again in HSE06. At each charge DFT relaxed starting structures about the site, and for a full shell that stayed there a learned potential proposed more. The lowest form at the site was taken, which needn't be the lowest in the cell. Where hops were searched, it then settled, step by step, into any lower minimum that it reaches with its electrons kept, either over less than 0.2 eV or, if that minimum is no hop away, by a way no higher than its lowest hop. Values are for the settled form unless they say otherwise. H was searched throughout one sphere, of radius 3.5 Å about an O, so its forms lie at different places. At +1 it's a hydroxyl. At −1 it was searched as H⁻ on metal, and separately as a hydroxyl beside two electrons that metals trap within 4.2 Å of the H, and a level takes the lower of those in each method unless it says otherwise. That second search mostly began by drawing two metals together as the O between them made way. It had no learned potential, hops or settling, so how fast its form arises is unknown, and charge 0 wasn't started from it. A formation energy has the Fermi level at the conduction edge, counts O from ½O₂ and H from ½H₂ at rest, and has Kumagai and Oba's correction for a charge's images. A level (q/q′) is the Fermi level at which those charges tie. Levels are counted from the same method's conduction edge in the perfect cell, with its atoms at rest, so a negative one is in the gap and a positive one in the band. That edge is at Γ, from a 2×2×2 mesh. Electrons that spread over more than a quarter of the atoms are the band's, and give no value. Atoms' shares and charges, lengths and harmonic wavenumbers are r²SCAN's. A free energy adds the ideal gas and three modes for each atom that comes or goes, and no other change in the film's vibrations or edges. To see whether the glass itself had relaxed, each full shell's form was undone, with any missing O put back in the best of up to 25 holes. A form one hop away wasn't, and may include such a gain. It's the end of one of the lowest few hops, and others may end lower. In, Ga and Zn count as bonded to O within 2.65, 2.35 and 2.5 Å, and to H within 2.45, 2.2 and 2.25. A bond to O is broken or made if it passes that by 0.15 Å on both sides. Coordinates are in Å from the O, the vacant site, the H or the middle of two H.", "film's_making": "The film is modelled by 8 cubic, periodic and stoichiometric cells of 174 atoms, with no surface and no hydrogen of their own. A learned potential cooled each from a melt, at 10 K/ps from 1,900 to 700 K, at no pressure. r²SCAN relaxed the cells to zero pressure, though a cube keeps a shear stress of about 1 GPa, and aged them: it put a vacancy (neutral, and +2) or a proton at each O, or a hydride beside each metal atom, relaxed, undid that and relaxed again, and kept any form that was over 0.04 eV lower with no O–O or metal–metal bond. A wider search can still find lower ones. A sputtered or ALD film isn't made so, and its structure may differ.", "known_errors": "At 34 sites r²SCAN's search was repeated with twice the effort and another seed. Of their 60 forms, 49 kept their energy within 0.05 eV. Seven came out lower, by up to 0.4 eV (about 30% of r²SCAN's gap), and four higher, by up to 0.75. Forms in five compositions were relaxed again in cells eight times as large, in r²SCAN at the lower cutoff and with no new search. Some bare vacancies then gave their electrons to the band, and fell by 0.4 to 1.5 eV (30% of r²SCAN's gap or more), so the small cell can hold forms that a film wouldn't. They were all three neutral ones whose filled level lay within 0.3 eV of the conduction edge, three of 13 from there to 0.7, and seven of nine at +1 within 0.6, but none of 13 deeper forms. With electrons kept at the defect, 39 levels moved by 0.05 eV (root mean square; 4% of that gap), and 81 formation energies by 0.06, but 20 others, in which more than five atoms move over 0.5 Å, by 0.18 (15%). At the same structures, 16 r²SCAN levels differed in VASP by 0.04 eV, and 40 formation energies by 0.07 (root mean squares; 3 and 5% of the gap). From each method's conduction edge, 29 levels lay on average 0.57 eV higher in r²SCAN than in the RPA with G₀W₀'s edge, and 0.40 higher in HSE06 (19 and 14% of G₀W₀'s gap). DD-PBE0's and HISS's differed from the RPA's by 2 and 5% of it (root mean squares), though their gaps are 17% wider. Those tests were made before the hydroxyl was searched at −1. With about twice the starts its energy stayed within 0.05 eV at 17 of 24 sites, fell at six, by up to 0.3 eV (about 25% of r²SCAN's gap), and rose at one, by 0.4. A site then also starts from the whole cell's other minima, which lowered about one in eight, by a median of 0.3 eV and up to 1.2. Others may be missed by as much. In cells eight times as large, 20 forms with two electrons trapped beside one H were relaxed again too. Five of the nine whose filled level lay over r²SCAN's conduction edge or within 0.3 eV of it gave them to the band, but none of 11 deeper ones. With their electrons kept, their levels moved by 0.05 eV (root mean square; 3% of r²SCAN's gap). With the hydroxyl, 13 r²SCAN levels differed in VASP by 0.02 eV (2% of the gap), and 11 lay on average 0.57 eV over the RPA's, HSE06's 0.36 over, DD-PBE0's 0.04 under and HISS's 0.06 over (19, 12, 1 and 2% of G₀W₀'s gap). The correction for images puts its whole charge at the H, which by a model of two point charges lowers its level by about 0.02 eV.", "lab_check": "We found no measured thermodynamic level or formation energy of this defect in an amorphous film, so those and their trends with composition are unchecked. r²SCAN and HSE06 make H a shallow donor in crystalline ZnO, In₂O₃ and β-Ga₂O₃, as H or muonium is observed to be, while DD-PBE0 and HISS put its (+1/−1) level 0.3 eV under β-Ga₂O₃'s conduction edge. In dense amorphous InGaZnO₄ each method makes the lowest H⁺ stabler than the lowest H⁻ up to the conduction edge, in all eight cells, and in HSE06 no neutral atom was stable at any of 58 sites, as measured carriers and muons imply. A hydroxyl beside two trapped electrons, which was searched after that check, is stabler than the cell's lowest H⁺ at the edge in one of them in DD-PBE0 and HISS, and in none in r²SCAN or HSE06. With no bar set, H⁻'s filled level there (at the 50 or so sites where it stood out from the valence band) was on average 27% shallower in HSE06 than a measured state that grows with H but may be OH's, and 3 to 6% deeper in HISS and DD-PBE0. Five of hydrogen's harmonic wavenumbers in crystalline ZnO and In₂O₃ were 5.3% from measured ones in r²SCAN (root mean square, with the stretches' anharmonicity taken out), which just misses our bar of 5%. HSE06's gap of amorphous InGaZnO₄ is 21% under measured ones, and DD-PBE0's and HISS's are 8 to 9% over.", "cell": {"atoms": "In36 Ga24 Zn12 O102", "side_Å": 12.98, "film's_density_g/cm³": 6.15}, "site": "cell 5, site 109, an O that was chosen at random, apart from its cell's others", "cell's_gap_eV": {"r²SCAN": 1.36, "HSE06": 2.47, "DD-PBE0": 3.33, "HISS": 3.4, "HSE06, relaxed": 2.52}, "calculated_static_permittivity_in_the_correction": 14.0, "charges": [{"charge": "+1", "starting_structures": "51, of which 14 went to another place or bonding", "hydrogen_is": "a hydroxyl", "hydrogen": [{"nearest_O_Å": 1.002, "next_O_Å": 1.71, "between_those_O_Å": 2.69, "nearest_O's_metals": "In at 2.20 Å (6 O), In at 2.21 Å (5 O)", "Bader_charge_e": 0.61}], "from_the_chosen_site_Å": 3.31, "film's_change": {"furthest_move": "O by 0.79 Å", "move_over_0.5_Å": "2 O and 1 In", "bonds_broken": "1 In–O and 1 Zn–O", "bonds_made": "1 In–O"}, "atoms_within_3.5_Å_xyz": "H 0.00 0.00 0.00; O -0.81 0.47 0.35; O 1.34 -0.53 -0.92; In -1.30 1.26 -1.65; In -0.10 1.20 2.30; O 0.65 2.16 -1.49; O 0.20 -0.85 2.79; O -1.40 -0.59 -2.52; Ga 2.24 0.89 -1.85; In 0.49 -1.51 -2.68; O 1.43 2.53 1.54; In -1.89 -1.34 2.36; O -0.65 -2.97 -1.41; Ga 0.87 3.31 -0.07; Zn 0.09 -3.41 0.44; Zn 1.95 -1.70 2.31", "H's_wavenumbers_cm⁻¹": [3031, 1259, 931], "formation_energy_eV": {"r²SCAN": -0.93, "HSE06": -0.84, "DD-PBE0": -0.5, "HISS": -0.6, "HSE06, relaxed": -0.83}, "of_which_the_images'_correction_in_r²SCAN_eV": 0.09, "to_add_for_a_free_energy_eV": {"for its H, against 0.05 bar of H₂": {"100 °C": 0.44}}}, {"charge": "0", "searched_without": "any start from the hydroxyl beside trapped electrons, which with one electron may be a form too, and the lowest", "starting_structures": "2, of which 1 gave electrons to the conduction band", "hydrogen_is": "H on metal", "hydrogen": [{"nearest_O_Å": 2.128, "its_metals": "Ga at 1.91 Å (4 O), In at 2.43 Å (4 O)", "Bader_charge_e": -0.12}], "from_the_chosen_site_Å": 2.54, "film's_change": {"furthest_move": "O by 0.56 Å", "move_over_0.5_Å": "1 O", "bonds_broken": "1 In–O and 1 Ga–O", "bonds_made": "1 Ga–O"}, "formation_energy_eV": {"r²SCAN": 2.24, "HSE06": 2.44, "DD-PBE0": 2.45, "HISS": 2.58, "HSE06, relaxed": 2.43}}, {"charge": "−1", "searched_as": "H⁻ on metal", "starting_structures": "45, of which 13 gave electrons to the conduction band and 4 went to another place or bonding", "hydrogen_is": "H on metal", "hydrogen": [{"nearest_O_Å": 2.341, "its_metals": "Ga at 1.69 Å (4 O), In at 2.10 Å (5 O), In at 2.13 Å (4 O)", "Bader_charge_e": -0.5}], "from_the_chosen_site_Å": 2.25, "film's_change": {"furthest_move": "O by 0.60 Å", "move_over_0.5_Å": "1 O", "bonds_broken": "1 In–O and 1 Ga–O", "bonds_made": "1 Ga–O"}, "atoms_within_3.5_Å_xyz": "H 0.00 0.00 0.00; Ga 1.34 0.86 -0.55; In 0.55 -1.19 1.64; In -0.53 -1.36 -1.55; O -0.86 -2.15 0.35; O 1.27 -0.29 -2.07; O 2.17 0.16 1.13; O 0.26 2.43 -0.61; O -0.67 0.37 2.47; O -1.51 0.51 -2.11; In -0.72 2.38 1.53; O -2.48 1.37 0.71; Ga -2.49 -0.17 2.08; Ga -2.81 1.32 -1.12", "H's_wavenumbers_cm⁻¹": [1541, 1098, 888], "highest_filled_Kohn–Sham_level_with_over_8%_on_H,_where_near_or_over_the_valence_edge_eV": {"r²SCAN": -1.26, "HSE06": -2.09, "DD-PBE0": -2.92, "HISS": -2.92, "HSE06, relaxed": -2.11}, "formation_energy_eV": {"r²SCAN": 1.21, "HSE06": 1.09, "DD-PBE0": 0.72, "HISS": 0.75, "HSE06, relaxed": 1.06}, "of_which_the_images'_correction_in_r²SCAN_eV": 0.09, "to_add_for_a_free_energy_eV": {"for its H, against 0.05 bar of H₂": {"100 °C": 0.34, "250 °C": 0.46}}}, {"charge": "−1", "searched_as": "a hydroxyl beside two trapped electrons", "starting_structures": "100, of which 48 gave electrons to the conduction band, 9 went to another place or bonding and 7 trapped their charge elsewhere in the film. The structure given was relaxed from a minimum of another search in this cell", "hydrogen_is": "a hydroxyl", "hydrogen": [{"nearest_O_Å": 0.995, "next_O_Å": 1.76, "between_those_O_Å": 2.73, "nearest_O's_metals": "Ga at 2.03 Å (6 O), In at 2.17 Å (6 O), In at 2.30 Å (6 O)", "Bader_charge_e": 0.62}], "trapped_electrons": {"of_the_highest_filled_level": "In with 3 O has 21% (and gains 0.62 e), In with 4 O has 13% (and gains 0.38 e)", "closest_of_those_metals": "In–In at 2.83 Å, against 4.15 in the perfect film"}, "from_the_chosen_site_Å": 3.45, "film's_change": {"furthest_move": "In by 1.32 Å", "move_over_0.5_Å": "1 In and 1 O", "bonds_broken": "1 In–O"}, "atoms_within_3.5_Å_xyz": "H 0.00 0.00 0.00; O 0.67 -0.19 -0.71; O -1.44 0.46 0.90; O -0.10 2.38 -1.19; Ga 1.65 1.27 -1.71; In -2.11 1.45 -0.86; In -0.27 -1.15 -2.57; In 2.28 -1.65 -0.56; O 1.20 -2.56 1.04; O -2.05 -0.10 -2.28; In -0.72 1.51 2.57; Zn 1.26 -1.39 2.52; Zn -0.59 -3.04 0.55; O -0.41 -0.52 3.13; O -1.36 -2.60 -1.30; O 0.57 0.76 -3.24; O 0.79 2.87 1.74", "H's_wavenumbers_cm⁻¹": [3108, 1054, 976], "trapped_electrons'_Kohn–Sham_level_eV": {"r²SCAN": -0.03, "HSE06": -0.49, "DD-PBE0": -1.23, "HISS": -0.89, "HSE06, relaxed": -0.66}, "formation_energy_eV": {"r²SCAN": 0.85, "HSE06": 0.59, "DD-PBE0": 0.23, "HISS": 0.24, "HSE06, relaxed": 0.56}, "of_which_the_images'_correction_in_r²SCAN_eV": 0.09, "to_add_for_a_free_energy_eV": {"for its H, against 0.05 bar of H₂": {"100 °C": 0.44}}, "relaxed_at_+1,_in_r²SCAN_at_the_lower_cutoff": {"over_the_form_given_at_+1_eV": 0.01, "film's_furthest_atom_from_its_first_place_Å": 0.46}}], "level_(+1/−1)_from_the_conduction_edge_eV": {"r²SCAN": 0.89, "HSE06": 0.72, "DD-PBE0": 0.37, "HISS": 0.42, "HSE06, relaxed": 0.69}, "that_level_with_each_form_at_−1_eV": {"searched as H⁻ on metal": {"r²SCAN": 1.07, "HSE06": 0.97, "DD-PBE0": 0.61, "HISS": 0.68, "HSE06, relaxed": 0.94}, "searched as a hydroxyl beside two trapped electrons": {"r²SCAN": 0.89, "HSE06": 0.72, "DD-PBE0": 0.37, "HISS": 0.42, "HSE06, relaxed": 0.69}}, "stable_charge_at_the_conduction_edge,_before_any_hop": {"r²SCAN": "+1", "HSE06": "+1", "DD-PBE0": "+1", "HISS": "+1", "HSE06, relaxed": "+1"}, "those_methods_agree_on_it": true, "notes": ["In the second form at −1, in r²SCAN, the highest filled level lies over the conduction edge or within 0.3 eV of it, so in a larger cell the band may take its electrons."], "note_on_the_runs": "A run of rough relaxations has up to four, with the time of all and the steps of the longest.", "run_times": ["rough r²SCAN relaxations of a search, in our DFT code, 59 runs (174 to 175 atoms): 57 to 2,461 s each on 4 vCPUs (AMD EPYC, Intel Xeon).", "relaxations with a learned potential, and not DFT, 2 runs (175 atoms): 7 s each on one shared H100.", "r²SCAN relaxation and single point, in our DFT code, 6 runs (174 to 175 atoms): 168 to 470 s each on 8 vCPUs (AMD EPYC, Intel Xeon).", "single points in HSE06, DD-PBE0, HISS, with the search for lower states, in our DFT code, 2 runs (175 atoms): 1,152 to 2,390 s each on 16 vCPUs (Intel Xeon).", "HSE06 relaxation and single point, in our DFT code, 2 runs (175 atoms): 638 to 1,061 s each on 16 vCPUs (Intel Xeon).", "r²SCAN force constants by finite differences, in our DFT code, 3 runs (175 atoms): 173 to 460 s each on 8 vCPUs (AMD EPYC).", "single points in HSE06, DD-PBE0, HISS, with the search for lower states, in our DFT code, 3 runs (174 to 175 atoms): 41 to 89 s each on one H100.", "HSE06 relaxation and single point, in our DFT code, 3 runs (174 to 175 atoms): 25 to 50 s each on one H100.", "the molecule H₂ in each method, in our DFT code (2 atoms): 179 s on 8 vCPUs (AMD EPYC).", "single points in r²SCAN, HSE06, DD-PBE0, HISS, with the search for lower states, in our DFT code (174 atoms): 139 s on one H100.", "single points in HSE06, with the search for lower states, in our DFT code (174 atoms): 41 s on one H100."]}